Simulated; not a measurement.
{"formula": "NpNi", "space_group": "Fd-3m", "property": "orbital make-up of the electronic states", "method": {"name": "r²SCAN, with Löwdin's projections of the states", "program": "our DFT code", "known_error": "In our tests on 61 crystals, our DFT code and VASP agreed within 0.05 eV on a centre and 1 point on a share nine times in ten, but another choice of orbitals often changes a share by 10 to 60% of itself, and typically moves a centre by 0.1 eV, or by 0.3 for an early metal's d and 0.7 for a metal's p."}, "notes": ["Our DFT code projects the states on free atoms' orbitals, made orthogonal by Löwdin's method, and our own script averages over energy, so counts and shares are approximate.", "A shell's centre is the mean energy of the middle 80% of its filled states, over all its element's atoms, and its marks are the means around their 10% and 90% points. Its count includes its share of the bonds, so a formally empty shell has one too.", "Energies are from the valence-band top, and states are counted down to −12 eV, or −17 for Np 6d. A shell may have gaps between its marks, so its centre is a mean and needn't be a level. Weight in a distant band can pull a mark far out, and the centre too.", "In reality the 5f states of Np are much changed by spin–orbit coupling and by correlation, which are left out, so their figures are only a rough guide.", "The shares of the highest filled and the lowest empty state are means over any states that are degenerate with them. Those within 0.3 eV can differ, since a flatter band nearby can outweigh that state.", "The rest of the states lies in shells that aren't named, such as most elements' outer s, or in no orbital, as between the atoms. Most metals' empty p shells aren't projected on, so their neighbours' counts and shares take in part of that weight.", "The d shell of Np is wide enough to take in part of the neighbours' states, so its weight in the filled states can be too high.", "The remaining notes are on the crystal's structure and ground state.", "A partly filled 5f shell has several states in r²SCAN, and a calculation can end in one that is up to 0.1 eV per atom above the lowest, with another gap and another ranking of the magnetic orders. In our tests, r²SCAN's volumes for metals with moments on uranium, plutonium or americium ran from 6% too small to 15% too large.", "The ground state's moments on neptunium are the spins alone, without the orbital moments that spin–orbit coupling brings. The real moments on neptunium, and their order, may be quite different, and in many such metals they vanish.", "In an intermetallic compound, boride, carbide or silicide of a transition metal, the gap in r²SCAN can be too wide as well as too narrow.", "r²SCAN can choose the wrong magnetic order, or give one to a crystal that really has none."], "values": {"filled_shells": {"Np 6d": {"electrons_per_atom": 2.8, "centre_eV": -2.89, "lower_mark_eV": -4.6, "upper_mark_eV": -0.8}, "Np 5f": {"electrons_per_atom": 4.3, "centre_eV": -1.0, "lower_mark_eV": -2.8, "upper_mark_eV": -0.3}, "Ni 3d": {"electrons_per_atom": 8.7, "centre_eV": -2.24, "lower_mark_eV": -3.5, "upper_mark_eV": -1.1}}, "shares_within_0.3_eV_of_the_valence_band_top_percent": {"Np 5f": 67, "Ni 3d": 16, "Np 6d": 13, "the rest": 5}, "shares_within_0.3_eV_of_the_conduction_band_bottom_percent": {"Np 5f": 78, "Ni 3d": 8, "Np 6d": 6, "the rest": 9}, "shares_of_the_highest_filled_state_percent": {"Np 5f": 81, "Np 6d": 12, "Ni 3d": 3, "the rest": 4}, "shares_of_the_lowest_empty_state_percent": {"Np 5f": 82, "Ni 3d": 6, "Np 6d": 6, "the rest": 7}}, "structure": {"origin_choice": 2, "cell": {"a": 6.21}, "sites": [["Np", "8a", 0.125, 0.125, 0.125], ["Ni", "8b", 0.375, 0.375, 0.375]], "relaxed_in": "r²SCAN", "starting_structure": "a calculated one from the Alexandria database"}, "ground_state": {"method": "r²SCAN", "program": "our DFT code", "energy_above_hull_meV_per_atom": 0, "magnetic_order": "antiferromagnetic"}, "run_times": {"this_property": ["Our DFT code, r²SCAN single point with density of states (4 atoms, 10×10×10 k-mesh, 16×16×16 k-mesh for the density of states, spin-polarised): 37 s on 4 vCPUs (AMD EPYC)."]}}